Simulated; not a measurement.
{"material": "amorphous SiO₂/largely crystalline HfO₂ with an oxide layer of 75% Lu and 25% Zr", "family": "dipole layers between amorphous silica and largely crystalline hafnia", "design": {"dopant": "Lu", "codopant": "Zr", "share": 25}, "added_cations_1e14_per_cm2": {"Lu": 5.44, "Zr": 1.81}, "method": "Learned potentials made this structure. NEP89 quenched the two films, and PET-MAD relaxed them, and then, with every mass set to 25 u, melted the middle of the stack at 5000 K, held it at 3200 K for 4.5 ps, cooled it to 1400 K in 9 ps and then to 100 K, and relaxed it. r²SCAN at 500 eV (PAW, Γ point, dipole correction) then relaxed it for up to 12 steps, towards 0.12 eV/Å. Atoms tagged 0 stayed where the potentials put them, and those tagged 2 moved as one body. The undoped stacks' and crystalline oxides' values were calculated beforehand in the DFT code, with the same PAW files. A threshold shift is the vacuum step of a blank, which is the same stack with a layer of HfO₂, less this stack's.", "check_against_measurements": "This method missed its check: for six elements, differences between mean shifts were 0.32 V off, where 0.25 was allowed and predicting no change gives 0.44. That supports a large change's direction, and not its size. The other quantities are unchecked. No measured shift was compared for Lu. No measured shift was compared for Zr.", "limits": "There is no silicon channel, gate metal or fixed charge, and the layer was put at the interface by hand. The potentials have no explicit long-range electrostatics. PET-MAD's energies favour large dipoles more than r²SCAN's do, so it probably exaggerates differences between layers. The slab's free faces can set its gap. The melt's height is fixed by an assumed volume for each oxide, which the added thickness mostly repeats.", "note": "This is one small glass. Its step scatters from glass to glass by 0.6 to 1.2 V, depending on the layer, so only the mean of many is a prediction. A state's shares are as the DFT code divides it among the atoms, and another division would give other shares.", "zero_of_the_shifts": "The blank only adds HfO₂ to HfO₂, which should shift nothing, yet its vacuum step lies 0.26 ± 0.05 V from that of the stack with no layer, for an unknown cause. So the zero of these shifts is unsure by about that much, and those from the blank were mostly more negative than the measured ones. This layer's mean shift is negative from the blank and positive from the stack with no layer, so the calculation doesn't show which way it moves a threshold.", "threshold_shift_of_all_cells_V": {"mean": -0.255, "standard_error": 0.071, "cells": 127, "mean_from_the_stack_with_no_layer": 0.009}, "r2SCAN": {"vacuum_step_hafnia_less_silica_eV": -0.832, "slab_gap_eV": 4.399, "highest_filled_state_shares": {"O": 0.91, "Si": 0.0, "Hf": 0.03, "Lu": 0.05, "Zr": 0.0}, "lowest_empty_state_shares": {"O": 0.58, "Si": 0.06, "Hf": 0.21, "Lu": 0.11, "Zr": 0.03}, "threshold_shift_V": -0.828, "largest_force_left_eV_per_angstrom": 0.114, "dopants": {"Lu": {"effective_coordination_number": 5.0, "oxygen_bond_angstrom": 2.198, "share_of_its_oxygens_on_Si": 0.55, "share_of_its_oxygens_on_Hf": 0.59}, "Zr": {"effective_coordination_number": 5.0, "oxygen_bond_angstrom": 2.062, "share_of_its_oxygens_on_Si": 0.33, "share_of_its_oxygens_on_Hf": 0.33}}, "Si_O_Si_bridges": 38, "oxygens_on_one_Si": 20, "O_O_bonds": 0}, "structure_from_the_learned_potentials": {"cell_angstrom": [10.5, 10.5, 29.0], "elements": "O O O O O O Si O O O O Si O Si O O O O O O Si Si O O O Si O O Si Si O O Si O O O Si Si O O O Si O Si O Si O O O O O Si Si Si O O Si Si O Si O Si O Si O O O Si O O O Si O Hf Hf O O Hf O Hf Hf O O Hf O O Hf O O O O O Hf Hf Hf O O O O O O Hf O Hf O O O Hf O Hf O Hf Hf Hf O O Hf O O O O O O Hf O O O O O O O O Hf O O O Hf Hf O O Hf Hf O O O Lu Lu O O Lu Lu O O O O O Lu O Zr Lu O O O Zr O", "tags": "011100101001001010101011100101000010110010110100011001110010010011011101122211221122222221111111222122221222111221111121211112221121122121222111111111111111111111111", "positions_angstrom": [[5.513, 0.102, 5.509], [9.504, 0.871, 9.877], [7.969, 6.656, 11.945], [5.713, 6.864, 10.738], [1.048, 9.253, 6.272], [4.401, 6.578, 8.397], [4.308, 3.631, 9.628], [0.268, 1.223, 5.468], [4.759, 2.75, 10.93], [9.171, 1.807, 7.454], [7.974, 6.078, 5.34], [4.979, 3.549, 12.362], [6.774, 4.021, 6.318], [9.333, 6.546, 8.081], [8.325, 0.522, 12.232], [2.059, 8.61, 8.586], [8.453, 9.055, 10.544], [5.366, 3.629, 8.399], [9.087, 6.526, 9.623], [2.837, 3.448, 8.959], [4.265, 6.572, 9.986], [8.251, 4.642, 6.118], [5.572, 2.599, 13.58], [4.057, 5.046, 10.406], [3.601, 4.114, 12.992], [6.03, 10.327, 8.523], [4.247, 4.987, 6.355], [6.722, 0.351, 9.939], [10.263, 1.562, 8.606], [2.016, 8.615, 10.222], [8.074, 7.434, 7.526], [4.642, 2.486, 6.1], [9.298, 1.867, 5.834], [9.106, 3.44, 5.396], [3.075, 0.947, 13.12], [2.879, 0.58, 6.008], [5.306, 8.346, 13.916], [9.129, 4.904, 14.73], [4.71, 0.629, 7.982], [7.489, 8.835, 5.413], [6.162, 4.632, 12.117], [4.408, 0.924, 6.392], [0.582, 8.285, 10.763], [3.149, 9.9, 12.587], [7.22, 0.104, 7.469], [1.171, 3.943, 15.502], [5.75, 8.758, 8.286], [9.016, 5.047, 7.507], [2.831, 7.26, 6.452], [1.513, 2.791, 11.421], [2.563, 9.976, 11.035], [1.318, 0.357, 6.388], [1.547, 7.996, 7.178], [1.465, 3.602, 9.983], [7.678, 4.093, 14.653], [1.111, 5.053, 10.685], [7.268, 7.373, 6.093], [4.265, 6.544, 6.775], [5.702, 6.876, 13.353], [5.257, 3.793, 6.787], [1.049, 0.831, 7.925], [6.601, 2.897, 14.871], [5.643, 7.14, 6.133], [7.098, 10.354, 5.857], [4.61, 9.238, 12.706], [3.18, 7.528, 10.615], [0.276, 7.023, 7.461], [8.23, 0.123, 10.658], [5.642, 10.156, 20.105], [0.266, 3.021, 9.097], [8.124, 0.929, 5.196], [6.476, 6.209, 12.133], [4.034, 7.423, 18.083], [0.42, 1.849, 23.374], [0.421, 7.104, 23.372], [5.673, 3.002, 23.795], [2.292, 0.587, 15.842], [5.734, 3.569, 18.107], [9.174, 8.254, 23.797], [9.171, 9.689, 22.268], [0.276, 0.525, 19.559], [1.508, 8.177, 16.292], [2.165, 8.252, 23.798], [7.42, 7.106, 23.377], [7.42, 0.6, 21.787], [3.92, 0.6, 21.785], [2.171, 4.438, 22.275], [5.671, 8.253, 23.804], [9.171, 5.812, 23.745], [4.228, 2.276, 18.677], [7.358, 9.703, 18.124], [1.93, 7.082, 19.408], [2.206, 7.47, 14.597], [1.629, 4.63, 12.768], [5.675, 8.627, 18.527], [0.545, 4.374, 18.332], [7.424, 3.326, 21.98], [3.92, 5.851, 21.79], [0.424, 5.843, 21.792], [9.335, 6.922, 18.887], [0.422, 3.317, 21.983], [3.92, 7.102, 23.376], [5.668, 0.562, 23.742], [2.169, 9.687, 22.267], [10.162, 0.806, 14.339], [0.42, 8.567, 21.974], [2.173, 5.81, 23.746], [5.672, 4.442, 22.271], [3.944, 4.746, 18.122], [3.738, 0.633, 19.688], [5.706, 4.695, 20.001], [5.67, 9.69, 22.273], [9.174, 4.44, 22.274], [7.425, 6.015, 19.508], [3.948, 9.907, 18.115], [9.085, 4.699, 20.157], [2.397, 3.448, 18.557], [2.224, 3.248, 16.506], [2.168, 2.999, 23.803], [0.508, 9.609, 18.087], [3.921, 3.325, 21.986], [7.028, 2.105, 18.529], [2.305, 4.688, 20.184], [3.97, 6.089, 19.63], [9.993, 4.853, 13.306], [9.169, 0.559, 23.741], [3.921, 8.574, 21.988], [0.42, 0.593, 21.789], [1.502, 6.604, 12.837], [9.198, 9.817, 20.191], [7.419, 5.852, 21.793], [9.239, 1.813, 19.848], [2.318, 8.6, 18.148], [9.171, 3.001, 23.8], [5.669, 5.811, 23.745], [6.604, 9.155, 14.399], [7.421, 1.856, 23.37], [0.322, 5.837, 19.677], [7.42, 8.574, 21.986], [2.169, 0.557, 23.739], [3.92, 1.852, 23.371], [7.602, 0.508, 19.63], [2.18, 9.8, 20.081], [6.89, 7.161, 17.812], [8.978, 6.334, 15.421], [10.098, 6.652, 11.532], [7.249, 7.796, 9.597], [7.467, 4.634, 18.006], [4.093, 7.951, 14.922], [0.956, 1.23, 12.779], [9.132, 3.23, 18.304], [5.467, 3.109, 16.047], [1.459, 2.963, 14.154], [1.984, 9.176, 13.472], [9.181, 9.447, 15.707], [1.943, 1.796, 19.609], [8.711, 7.791, 16.97], [1.779, 5.35, 14.975], [8.197, 10.48, 14.257], [3.438, 2.073, 14.994], [10.392, 1.517, 17.57], [7.383, 1.52, 15.137], [10.07, 3.954, 15.79], [0.417, 0.136, 16.221], [5.716, 7.289, 20.044]]}, "structure_after_r2SCAN": {"cell_angstrom": [10.5, 10.5, 29.0], "elements": "O O O O O O Si O O O O Si O Si O O O O O O Si Si O O O Si O O Si Si O O Si O O O Si Si O O O Si O Si O Si O O O O O Si Si Si O O Si Si O Si O Si O Si O O O Si O O O Si O Hf Hf O O Hf O Hf Hf O O Hf O O Hf O O O O O Hf Hf Hf O O O O O O Hf O Hf O O O Hf O Hf O Hf Hf Hf O O Hf O O O O O O Hf O O O O O O O O Hf O O O Hf Hf O O Hf Hf O O O Lu Lu O O Lu Lu O O O O O Lu O Zr Lu O O O Zr O", "tags": "011100101001001010101011100101000010110010110100011001110010010011011101122211221122222221111111222122221222111221111121211112221121122121222111111111111111111111111", "positions_angstrom": [[5.513, 0.102, 5.509], [9.532, 0.9, 9.897], [7.993, 6.633, 11.865], [5.715, 6.819, 10.723], [1.048, 9.253, 6.272], [4.401, 6.578, 8.397], [4.306, 3.608, 9.615], [0.268, 1.223, 5.468], [4.802, 2.683, 10.852], [9.171, 1.807, 7.454], [7.974, 6.078, 5.34], [5.096, 3.429, 12.284], [6.774, 4.021, 6.318], [9.333, 6.546, 8.081], [8.268, 0.55, 12.189], [2.059, 8.61, 8.586], [8.474, 9.1, 10.481], [5.366, 3.629, 8.399], [9.113, 6.541, 9.619], [2.837, 3.448, 8.959], [4.267, 6.537, 9.982], [8.251, 4.642, 6.118], [5.806, 2.424, 13.373], [4.037, 5.012, 10.419], [3.728, 3.92, 13.003], [6.03, 10.327, 8.523], [4.247, 4.987, 6.355], [6.717, 0.39, 9.917], [10.263, 1.562, 8.606], [2.02, 8.582, 10.211], [8.074, 7.434, 7.526], [4.642, 2.486, 6.1], [9.298, 1.867, 5.834], [9.106, 3.44, 5.396], [3.212, 0.865, 12.967], [2.879, 0.58, 6.008], [5.413, 8.296, 13.839], [9.204, 4.824, 14.563], [4.71, 0.629, 7.982], [7.489, 8.835, 5.413], [6.216, 4.57, 12.011], [4.408, 0.924, 6.392], [0.595, 8.264, 10.784], [3.268, 9.81, 12.492], [7.22, 0.104, 7.469], [1.205, 3.761, 15.308], [5.75, 8.758, 8.286], [9.016, 5.047, 7.507], [2.831, 7.26, 6.452], [1.596, 2.766, 11.299], [2.587, 9.952, 10.976], [1.318, 0.357, 6.388], [1.547, 7.996, 7.178], [1.461, 3.604, 9.898], [7.729, 4.074, 14.436], [1.119, 5.041, 10.593], [7.268, 7.373, 6.093], [4.265, 6.544, 6.775], [5.802, 6.8, 13.336], [5.257, 3.793, 6.787], [1.049, 0.831, 7.925], [6.752, 2.805, 14.693], [5.643, 7.14, 6.133], [7.098, 10.354, 5.857], [4.72, 9.125, 12.576], [3.192, 7.509, 10.599], [0.276, 7.023, 7.461], [8.215, 0.157, 10.627], [5.682, 9.721, 19.797], [0.247, 3.042, 9.036], [8.124, 0.929, 5.196], [6.517, 6.143, 12.079], [4.038, 7.018, 17.798], [0.456, 1.414, 23.069], [0.457, 6.669, 23.067], [5.709, 2.567, 23.491], [2.468, 0.418, 15.631], [5.768, 3.182, 17.89], [9.211, 7.818, 23.492], [9.208, 9.254, 21.963], [0.313, 0.152, 19.28], [1.556, 8.026, 16.025], [2.202, 7.816, 23.493], [7.456, 6.67, 23.072], [7.456, 0.164, 21.483], [3.956, 0.164, 21.48], [2.207, 4.003, 21.97], [5.707, 7.818, 23.5], [9.207, 5.376, 23.441], [4.241, 1.848, 18.328], [7.397, 9.318, 17.812], [1.961, 6.66, 19.137], [2.384, 7.313, 14.428], [1.748, 4.52, 12.654], [5.697, 8.197, 18.218], [0.579, 3.983, 18.054], [7.46, 2.891, 21.676], [3.957, 5.416, 21.485], [0.46, 5.407, 21.488], [9.373, 6.559, 18.68], [0.458, 2.881, 21.678], [3.956, 6.666, 23.072], [5.704, 0.126, 23.437], [2.206, 9.251, 21.962], [10.333, 0.564, 14.108], [0.457, 8.131, 21.669], [2.21, 5.374, 23.442], [5.708, 4.007, 21.966], [3.966, 4.337, 17.873], [3.791, 0.231, 19.387], [5.746, 4.271, 19.726], [5.706, 9.255, 21.968], [9.211, 4.005, 21.969], [7.482, 5.616, 19.198], [3.966, 9.501, 17.832], [9.12, 4.274, 19.847], [2.415, 3.024, 18.297], [2.269, 3.029, 16.259], [2.205, 2.563, 23.498], [0.506, 9.233, 17.829], [3.957, 2.889, 21.681], [7.038, 1.701, 18.276], [2.33, 4.265, 19.897], [3.982, 5.68, 19.343], [10.075, 4.804, 13.143], [9.206, 0.124, 23.436], [3.958, 8.138, 21.683], [0.456, 0.157, 21.484], [1.664, 6.494, 12.702], [9.232, 9.417, 19.885], [7.456, 5.417, 21.488], [9.263, 1.412, 19.527], [2.341, 8.226, 17.947], [9.207, 2.566, 23.496], [5.705, 5.376, 23.44], [6.669, 9.161, 14.314], [7.457, 1.42, 23.065], [0.346, 5.423, 19.399], [7.456, 8.138, 21.681], [2.206, 0.122, 23.434], [3.956, 1.416, 23.066], [7.628, 0.1, 19.342], [2.23, 9.38, 19.784], [6.976, 6.793, 17.533], [9.101, 6.244, 15.267], [10.149, 6.558, 11.516], [7.264, 7.795, 9.614], [7.497, 4.241, 17.707], [4.221, 7.914, 14.866], [1.083, 1.1, 12.556], [9.17, 2.833, 17.974], [5.542, 2.934, 15.802], [1.473, 2.826, 13.94], [2.139, 9.046, 13.373], [9.286, 9.276, 15.489], [2.006, 1.382, 19.382], [8.802, 7.686, 16.861], [1.84, 5.182, 14.826], [8.308, 10.424, 14.161], [3.571, 1.962, 14.812], [10.573, 1.191, 17.293], [7.652, 1.533, 15.092], [10.1, 3.791, 15.574], [0.626, -0.198, 15.944], [5.743, 6.865, 19.73]]}, "run_times": ["melt and quench of 2 cells with the learned potential PET-MAD, 64 runs (165 atoms): 2,137 to 4,841 s each on 4 vCPUs (AMD EPYC, Intel Xeon).", "r²SCAN relaxation, 127 runs (165 atoms): 140 to 736 s each on 16 vCPUs (AMD EPYC, Intel Xeon).", "HSE06 single point, 4 runs (165 atoms): 404 to 910 s each on 16 vCPUs (AMD EPYC, Intel Xeon)."]}